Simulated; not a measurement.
{"formula": "Ba3GaSe4Cl", "space_group": "Pnma", "property": "relaxed structure and formation energy", "method": {"name": "r²SCAN+rVV10", "program": "dft"}, "notes": ["A learned potential took the relaxation's first steps, and DFT finished it. No distortion of lower symmetry was looked for, except any that an order of spins or orbitals brings, so the crystal may be unstable against one.", "The hull is built from a list of measured and predicted phases of these elements, in the same method. Most of those were relaxed by a learned potential and then loosely by DFT, which in a few left the potential's cell as it was.", "A label such as Ba1 counts that element's sites, in the structure's order.", "The formation energy is relative to bcc Ba, α-Ga, trigonal Se and Cl₂ molecules.", "Our list of phases has no other structure of this formula, so none was compared.", "The gap in r²SCAN+rVV10 is typically 20 to 30% too narrow, by our tests."], "values": {"formation_energy_eV_per_atom": -2.085, "energy_above_hull_meV_per_atom": 0, "cohesive_energy_eV_per_atom": 4.51, "band_gap_eV": 3.2, "gap_is_direct": true, "least_direct_gap_eV": 3.2, "density_g_per_cm3": 5.06, "volume_Å3_per_atom": 30.38, "magnetic_order": "none", "dimensions_of_bonding": 3, "is_polar": false, "nearest_neighbours_Å": {"Ga–Se": 2.36, "Ba–Cl": 3.11}, "neighbours": {"Ba1": "2 Cl at 3.11 and 4.01 Å, 6 Se at 3.15 to 3.30 Å and 1 Ga at 3.75 Å [distorted BaCl₂Se₆ triangular dodecahedron]", "Ba2": "2 Cl at 3.34 and 3.58 Å, 7 Se at 3.36 to 3.75 Å and 1 Ga at 3.60 Å", "Ga": "4 Se (2 at 2.36, 1 at 2.38 and 1 at 2.39 Å) [GaSe₄ tetrahedron, angles 105 to 121°]", "Se1, Se2 and Se3": "1 Ga at 2.36 to 2.39 Å and 5 Ba at 3.15 to 3.75 Å", "Cl": "6 Ba at 3.11 to 4.01 Å"}, "lowest_mixture_of_other_formulas": [{"formula": "Ba5Ga2Se8", "space_group": "Cmce", "share_of_atoms": 0.833, "formation_energy_eV_per_atom": -1.884, "structure_is_from": "the Materials Project"}, {"formula": "BaCl2", "space_group": "Pnma", "share_of_atoms": 0.167, "formation_energy_eV_per_atom": -3.03, "structure_is_from": "the Materials Project"}], "energy_above_that_mixture_meV_per_atom": -10}, "measured": ["Measured at 153 K: a = 12.691 Å, b = 9.870 Å and c = 8.716 Å (Feng et al., Inorganic Chemistry, 2013; COD 4336312). The relaxed volume is 0.2% larger. In the measured cell, the relaxed fractional coordinates put every atom within 0.02 Å of its measured place.", "Measured: volume 30.33 Å³/atom (153 K, diffraction)."], "structure": {"cell": {"a": 12.721, "b": 9.872, "c": 8.709}, "sites": [["Ba", "4c", 0.0081, 0.25, 0.0824], ["Ba", "8d", 0.1699, 0.0191, 0.5771], ["Ga", "4c", 0.3902, 0.25, 0.8126], ["Se", "4c", 0.2055, 0.25, 0.8622], ["Se", "4c", 0.4935, 0.25, 0.0409], ["Se", "8d", 0.0763, 0.5428, 0.1876], ["Cl", "4c", 0.2697, 0.25, 0.3387]], "relaxed_in": "r²SCAN+rVV10", "before_relaxation": {"source": "a measured one from the Crystallography Open Database", "space_group": "Pnma", "cell": {"a": 12.691, "b": 9.87, "c": 8.716}, "sites": [["Ba", "4c", 0.0093, 0.25, 0.0838], ["Ba", "8d", 0.1699, 0.0193, 0.578], ["Ga", "4c", 0.3911, 0.25, 0.8128], ["Se", "4c", 0.2063, 0.25, 0.8626], ["Se", "4c", 0.4937, 0.25, 0.0409], ["Se", "8d", 0.0753, 0.5437, 0.1868], ["Cl", "4c", 0.2705, 0.25, 0.3374]]}}, "notes_on_the_results": {"notes": ["Through its 6 Se and 2 Cl, Ba1 shares faces with 6 Ba, edges with 6 Ba and 1 Ga, and corners with 4 Ba and 4 Ga. Through its 7 Se and 2 Cl, Ba2 shares faces with 8 Ba and 1 Ga, edges with 2 Ba and 2 Ga, and corners with 9 Ba. Through its 4 Se, Ga shares faces with 2 Ba, edges with 5 Ba, and corners with 4 Ba.", "The relaxed crystal is itself among the listed phases, one from the Materials Project, and the Materials Project or the COD lists a sample in its space group.", "No moments survive from a start with parallel spins.", "The band gap is direct, at Γ."], "on_the_method": {"known_error": "On compounds with a large volume per atom in our tests, it missed measured formation enthalpies by 0.06 eV per atom and volumes by 1.7% on average. Its competing phases and elements may have used any of our builds. Put on one zero, their energies agreed within 0.13 meV per atom in nine of ten, but about one magnetic run in fifty ended in another state."}}, "run_times": {"relaxation_and_ground_state": ["The learned potential PET-MAD, first guess at the structure, which DFT may not use (36 atoms): 11 s on 4 vCPUs (Intel Xeon).", "r²SCAN+rVV10 single point, 2 runs (36 atoms): 15 s (36 k-points) and 20 s (12 k-points, spin-polarised) on 16 vCPUs (AMD EPYC).", "r²SCAN+rVV10 relaxation (36 atoms, 12 k-points, 5 steps): 25 s on 16 vCPUs (AMD EPYC).", "r²SCAN+rVV10 single point with band energies, 2 runs (36 atoms, 12 k-points): 13 s (bands at 4 k-points) and 49 s (bands at 47 k-points) on 16 vCPUs (AMD EPYC).", "Together these used 33 vCPU-minutes."]}}